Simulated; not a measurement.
{"property": "migration barrier, by several methods", "host": "BN", "host_structure": "hexagonal", "defect": "interstitial Zn", "charge": 0, "unpaired_electrons": 0, "definition": "The highest point of the lowest path that was found on which the guest can travel without end in at least one direction, counted from the defect's lowest form (a form is a relaxed local minimum), at a fixed charge and spin. As for diffusion in equilibrium, the path needn't pass through that form, though a guest that starts there has to get out of it first. The guest may take a host atom's site while that atom stays beside it (within 3.3 Å for the lowest form, unless the path has a lower one, and about 4.7 Å on the way, or 0.3 Å more in the larger cell). It leaves out the energy to form the defect, and any trapping at others. That path is r²SCAN's, for travel within the (0 0 1) plane. A rough first look in r²SCAN tried the charges +2 and 0. This one was taken as the lowest of those over part of the gap. It needn't be the stable one at a given Fermi level.", "in_every_method": "The structures are r²SCAN's, in fixed supercells on the host's measured lattice (Wyckoff, Crystal Structures, volume 1, 1963), and the other methods' values are at those. A method shares the doubts of those that it builds on. There is no zero-point, thermal or spin–orbit term, and the two functionals have no added dispersion term. The values are for supercells with no spin polarisation, and a state with opposite moments on two parts of the defect can be lower.", "check_against_measurements": "Only the two functionals were set against measurements of anything like this defect. The search can miss a lower form or path, which no later method would mend, and a measured barrier can include trapping or be along a harder direction.", "methods": [{"method": "r²SCAN", "program": "dft", "how": "Plane-wave PAW DFT, on the host's measured lattice (Wyckoff, Crystal Structures, volume 1, 1963), with the supercell fixed and all atoms free, but for one far atom in each layer, whose two coordinates along the layer were fixed to keep the layers in register. Forms were relaxed from many starts and joined by climbing-image elastic bands, in r²SCAN at 420 eV, in 128 sites with one mean-value k-point. The search then went on from its low forms and hops in 432 sites with the Γ point. In all it took 35 relaxations and 24 bands in r²SCAN. r²SCAN's barrier is from single points on the deciding structures, at 520 eV with one mean-value k-point. Those runs were made earlier, and aren't among the times below.", "known_error": "It missed 10 loosely measured barriers of interstitials, most in nitrides, by 0.43 eV on average (at worst 1.15 too low).", "barrier_eV": 0.04}, {"method": "HSE06", "program": "dft", "how": "r²SCAN's value, plus the change from r²SCAN to HSE06 in self-consistent single points, in 128 sites at 520 eV with one mean-value k-point.", "known_error": "With its own structures it did about as well as r²SCAN on those.", "barrier_eV": 0.06}, {"method": "RPA+ on r²SCAN's orbitals", "program": "dft", "how": "r²SCAN's value, plus the change from r²SCAN to exact exchange with random-phase correlation and a local short-range correction, evaluated once on r²SCAN's orbitals. That is for the whole cell of 128 sites at 500 eV, without the cores' correlation, at the one k-point (½, ½, 0).", "known_error": "It wasn't checked on this sort of defect, and was no nearer than r²SCAN to other guests' measured barriers. Another k-point moved its change by up to 0.24 eV in a test with a small gap, and by 0.03 or less in four others.", "barrier_eV": 0.08, "each_run_with_its_scf": ["14.9 minutes on 32 vCPUs, with 20 GiB", "14.6 minutes on 32 vCPUs, with 20 GiB"]}, {"method": "RPA+ on HSE06's orbitals", "program": "dft", "how": "HSE06's value, plus the change from HSE06 to exact exchange with random-phase correlation and a local short-range correction, evaluated once on HSE06's orbitals. That is for the whole cell of 128 sites at 500 eV, without the cores' correlation, at the one k-point (½, ½, 0).", "known_error": "It wasn't checked on this sort of defect, and was no nearer than r²SCAN to other guests' measured barriers. Other k-points moved its change by up to 0.05 eV in five hops in Si and Ge.", "barrier_eV": 0.08, "each_run_with_its_scf": ["19.4 minutes on 32 vCPUs, with 24 GiB", "20.7 minutes on 32 vCPUs, with 24 GiB"]}, {"method": "CCSD(T) embedded in RPA+", "program": "dft", "how": "The value in RPA+ on HSE06's orbitals, plus the change when coupled cluster with singles, doubles and perturbative triples replaces it for 60 electrons on and around 1 Zn, 7 B and 6 N, in the same cell and at the same k-point. It keeps about 8 to 11 virtual natural orbitals for each occupied one, with an MP2 correction for more. The rest of the crystal stays in RPA+.", "known_error": "It wasn't checked on this sort of defect, and was no nearer than r²SCAN to other guests' measured barriers. A larger region or more virtual orbitals moved it by up to 0.03 eV in five simple closed-shell hops.", "barrier_eV": 0.11, "each_run_with_its_scf_and_rpa": ["50.9 minutes on 32 vCPUs, with 38 GiB", "45.9 minutes on 32 vCPUs, with 38 GiB"]}], "warnings_in_those_runs": {"correlation_precision": "With these settings, the correlated method runs partly below double precision."}, "structures": {"about": "r²SCAN's places in the smaller cell, in Å, of the atoms near the change, at the minimum and then at the saddle, where like atoms are paired by nearness. The saddle needn't lie beside the minimum, so the arrows needn't show a single hop, and an atom's periodic image may be nearer to the guest than the place that is shown. A star marks CCSD(T)'s region.", "unit_cell_ang": [[2.504, 0.0, 0.0], [-1.252, 2.169, 0.0], [0.0, 0.0, 6.661]], "supercell_ang": [[10.016, 0.0, 0.0], [-5.008, 8.674, 0.0], [0.0, 0.0, 13.322]], "atoms": ["Zn* 0.00 0.00 0.00 → 0.97 0.54 -0.04", "B* 1.26 0.69 2.17 → 1.25 0.69 2.18", "N* 1.26 0.70 -2.23 → 1.26 0.70 -2.40", "B* 0.00 1.42 -2.17 → 0.00 1.42 -2.19", "B* 1.26 -0.76 -2.16 → 1.25 -0.76 -2.19", "B* -1.26 0.69 2.17 → -1.26 0.70 2.07", "B* -1.26 -0.76 -2.16 → -1.26 -0.76 -2.01", "B* 0.00 -1.49 2.16 → 0.00 -1.48 2.07", "N* -1.27 0.70 -2.23 → -1.25 0.69 -2.07", "N* 0.00 1.43 2.24 → -0.02 1.43 2.26", "N* 1.26 -0.76 2.23 → 1.25 -0.78 2.26", "N* -1.27 -0.76 2.23 → -1.25 -0.75 2.00", "N* 0.00 -1.49 -2.22 → 0.00 -1.48 -2.07", "B* 2.50 1.41 -2.01 → 2.51 1.42 -2.16", "N 2.50 1.41 1.99 → 2.51 1.42 2.15", "N 0.00 2.86 -1.98 → 0.00 2.86 -2.04", "N 2.50 -1.48 -1.98 → 2.50 -1.48 -2.04", "B 0.00 2.86 2.02 → -0.01 2.86 2.05", "B 2.50 -1.48 2.01 → 2.50 -1.48 2.04"]}, "run_times": ["r²SCAN single point, in the DFT code, 2 runs (129 atoms): 11 s each on 16 vCPUs (AMD EPYC).", "HSE06 single point, in the DFT code, 2 runs (129 atoms): 42 to 60 s each on 16 vCPUs (AMD EPYC).", "RPA+ single point on r²SCAN's orbitals, in the DFT code, 2 runs (129 atoms): 874 to 899 s each on 32 vCPUs (AMD EPYC).", "RPA+ single point on HSE06's orbitals, in the DFT code, 2 runs (129 atoms): 1,165 to 1,243 s each on 32 vCPUs (AMD EPYC).", "CCSD(T) within RPA+ single point on HSE06's orbitals, in the DFT code, 2 runs (129 atoms): 2,756 to 3,058 s each on 32 vCPUs (AMD EPYC)."]}